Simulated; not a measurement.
{"formula": "ScGe3", "space_group": "Cmcm", "property": "surface energy and work function", "of": {"face": "(0 0 1)", "termination": "ScGe3, with ScGe3 at 1.91 Å beneath it as cut"}, "method": {"name": "r²SCAN on a slab", "program": "dft", "known_error": "In our r²SCAN tests, work functions were 0.2 eV too low on average and up to 0.7 (37 faces of 16 crystals), and five elements' mean surface energies within 21% of measurement; compounds' are untested."}, "notes": ["The surface stress is rough: in our test on one face of a metal, it went from 0.8 to 1.9 N/m with the mesh and the thickness.", "The cut breaks 15.6 Sc–Ge (2.84 to 2.86 Å) and 13.0 Ge–Ge (2.53 to 2.73 Å) bonds per nm², for the two new faces together.", "The slab is bare and stoichiometric. A learned potential (PET-OMat) chose its cut and starting positions, from which r²SCAN relaxed it. A reconstruction may have been missed, and no other thickness was tried."], "values": {"surface_energy_J_per_m2": 1.06, "work_function_eV": 4.32, "tensile_surface_stress_averaged_over_directions_N_per_m": 1.2, "outer_atoms_move_out_from_slab_middle_A": {"Sc": -0.03, "Ge": {"least": -0.05, "greatest": 0.11}}}, "structure": {"cell": {"a": 3.878, "b": 19.889, "c": 3.831}, "sites": [["Sc", "4c", 0, 0.0812, 0.25], ["Ge", "4c", 0, 0.4585, 0.25], ["Ge", "4c", 0, 0.6865, 0.25], ["Ge", "4c", 0, 0.812, 0.25]], "relaxed_in": "r²SCAN", "starting_structure": "a calculated one from the Alexandria database", "slab": {"atoms": 24, "thickness_A": 11.5, "surface_cell": {"a": 3.88, "b": 10.13, "gamma": 79.0}}}, "ground_state": {"method": "r²SCAN", "program": "dft", "energy_above_hull_meV_per_atom": 63, "magnetic_order": "none"}, "run_times": {"this_property": ["The learned potential PET-OMat, first guess at the structure, which DFT may not use (8 atoms): 6 s on 4 vCPUs (AMD EPYC).", "The learned potential PET-OMat, screening and relaxations of candidate slabs, 3 runs (at most 112 atoms): from 21 s (1 face) to 2.5 min (14 faces) on 16 vCPUs, summing to 3.2 min.", "r²SCAN relaxation in a fixed cell, 3 runs (cell with vacuum): from 21 s (16 atoms, 100 k-points, 4 steps) to 85 s (40 atoms, 28 k-points, 7 steps) on 16 vCPUs (Intel Xeon), summing to 2.9 min.", "r²SCAN single point, 6 runs: from 22 s (16 atoms, 210 k-points, cell with vacuum) to 2.0 min (40 atoms, 50 k-points, cell with vacuum) on 16 vCPUs (Intel Xeon), summing to 4.6 min.", "Together these used 2.9 vCPU-hours.", "These runs were for 3 cuts of its faces together."]}}